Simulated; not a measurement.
{"formula": "V6MnGa", "space_group": "Pm-3", "property": "Bader charges", "method": {"name": "r²SCAN, with Bader's analysis of the density", "program": "our DFT code", "known_error": "In our tests on over 100 crystals, our DFT code's and VASP's mean charges of an element differed by 0.01 e in the median, and by about 0.3 e at most, in perchlorates, where our DFT code's match a calculation with all the electrons."}, "notes": ["A Bader charge is not an oxidation state: in a salt it's usually smaller, and in an alloy it also counts how the atoms share the space.", "Our own script averages the atoms' charges, and gives any maximum of the density on a bond between two like atoms of a non-metal or metalloid to those atoms.", "Electrons between the atoms, as in an electride, count as an atom's unless the density has a maximum there.", "The remaining notes are on the crystal's structure and ground state.", "r²SCAN can give a metal moments that are too large, or that the real one lacks, and can choose the wrong order."], "values": {"mean_charges_e": {"V": 0.37, "Mn": -1.04, "Ga": -1.19}, "mean_basin_volumes_Å3": {"V": 12.1, "Mn": 15.9, "Ga": 17.1}}, "structure": {"cell": {"a": 4.725}, "sites": [["V", "6f", 0.2433, 0, 0.5], ["Mn", "1a", 0, 0, 0], ["Ga", "1b", 0.5, 0.5, 0.5]], "relaxed_in": "r²SCAN", "starting_structure": "a calculated one from the Open Quantum Materials Database"}, "ground_state": {"method": "r²SCAN", "program": "our DFT code", "energy_above_hull_meV_per_atom": 27, "magnetic_order": "ferrimagnetic"}, "run_times": {"this_property": ["Our DFT code, r²SCAN single point with Bader charges (8 atoms, 864 k-points, spin-polarised): 59 s on 4 vCPUs (AMD EPYC)."]}}